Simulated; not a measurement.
{"formula": "KEuPO4", "space_group": "Pnma", "property": "band gap", "method": {"name": "HSE06, without phonons or spin–orbit coupling", "program": "our DFT code", "known_error": "In our tests on three rock-salt chalcogenides of divalent europium, HSE06's gap was 1 to 1.5 eV narrower than the measured one, and we have no test on its other compounds."}, "notes": ["With divalent europium this gap depends on the code: VASP's is usually about 0.3 eV narrower than our DFT code's.", "HSE06 with spin–orbit coupling isn't set up here for magnets.", "The remaining notes are on the crystal's structure and ground state.", "r²SCAN can make the volume of a compound of divalent Eu 5% too small.", "r²SCAN puts europium's filled 4f states too high, so the real gap may be much wider than r²SCAN's.", "r²SCAN can choose the wrong magnetic order, or give one to a crystal that really has none."], "caution": "The crystal's structure or ground state is in some doubt; see the notes after the results.", "structure": {"cell": {"a": 7.335, "b": 5.539, "c": 9.638}, "sites": [["K", "4c", 0.1564, 0.25, 0.0845], ["Eu", "4c", -0.0024, 0.25, 0.6954], ["P", "4c", 0.2274, 0.25, 0.4167], ["O", "4c", 0.0175, 0.25, 0.4236], ["O", "4c", 0.306, 0.25, 0.5661], ["O", "8d", 0.2078, 0.5212, 0.8393]], "relaxed_in": "r²SCAN", "starting_structure": "a calculated one from the Materials Project"}, "values": {"band_gap_eV": 3.39, "gap_type": "direct", "valence_top_at": "Γ", "conduction_bottom_at": "Γ", "least_direct_gap_eV": 3.39, "band_gap_with_spin_orbit_eV": null}, "ground_state": {"method": "r²SCAN", "program": "our DFT code", "energy_above_hull_meV_per_atom": 0, "band_gap_eV": 1.24, "magnetic_order": "ferromagnetic", "kind_of_order_is_decided_in_this_method": false}, "notes_on_the_results": {"notes": ["Both edges belong to the majority spin.", "The remaining notes are on the crystal's structure and ground state.", "Going by its formulas, the lowest mixture of competing phases holds more trivalent Eu than the crystal does. r²SCAN binds that ion too weakly, and so puts the crystal too low against that mixture.", "The magnetic order is undecided, since the lowest states are too close to rank with confidence.", "The gap depends on the order: in r²SCAN and on the same k-points, another state, with opposed spins and no net moment, has a gap that is 0.17 eV wider."]}, "run_times": {"this_property": ["Our DFT code, HSE06 single point with band energies (28 atoms, 24 k-points, bands at 5 k-points, spin-polarised): 97 s on 16 vCPUs (AMD EPYC)."]}}